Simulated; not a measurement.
{"formula": "TaVS", "space_group": "P2_1/c", "property": "magnetic ground state among collinear orders", "method": {"name": "r²SCAN", "program": "dft", "known_error": "On metals of V to Ni other than oxides and halides in our tests, it told rightly whether a magnet has a net moment or is an antiferromagnet in 82 of 96, made strong magnets' net moments 14% too large on average, and gave moments to 13 of 22 that have no magnetic order. Its competing phases and elements may have used any of our builds. Put on one zero, their energies agreed within 0.13 meV per atom in nine of ten, but about one magnetic run in fifty ended in another state."}, "notes": ["The values leave out spin–orbit coupling."], "values": {"magnetic_order": "none", "kind_of_order_is_decided_in_this_method": true, "net_moment_μB_per_formula_unit": 0.0}, "structure": {"cell": {"a": 5.647, "b": 5.11, "c": 6.343, "beta": 106.38}, "sites": [["Ta", "4e", 0.0396, 0.2467, 0.3866], ["V", "4e", 0.3843, 0.7496, 0.471], ["S", "4e", 0.3444, 0.0784, 0.2113]], "relaxed_in": "r²SCAN", "starting_structure": "a calculated one from the Alexandria database"}, "ground_state": {"method": "r²SCAN", "program": "dft", "energy_above_hull_meV_per_atom": 208}, "notes_on_the_results": {"notes": ["No lower state came from starting with parallel or opposed spins."]}}